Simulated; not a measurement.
{"step": "Zr(CH3O)(CH3)* → Zr(CH3O)* + CH3*", "face": "D0₂₃-ZrAl₃(110)", "about": "Part of a network of reactions for the thermal atomic layer deposition of ZrAl3 on itself. The slab was cut from the crystal at rev-vdW-DF2's lattice (a = 4.007, c = 17.296 Å), and is 8.6 Å thick, with its lowest 57% of atoms held and Al outermost. In rev-vdW-DF2 it had the lowest surface energy of 26 endings of 5 low-index faces that aren't polar, each in its smallest cell, at chemical potentials midway between those of the film's equilibria with its two neighbouring solids. In rev-vdW-DF2's tests of this slab with Cl, CO and an adatom, a finer k-mesh than the energies' moved an energy of adsorption by up to 0.03 eV (1.9%), a wider cell (where the site was the same) by 0.01 eV (0.7%), and more held layers by 0.05 eV (3.6%), where the percentages are of those energies' mean size. The film is taken to be this form of the crystal, though it may grow in another, or be amorphous.", "method": "Plane-wave PAW DFT in our DFT code. rev-vdW-DF2 made the structures and vibrations, from starts that learned potentials proposed, and r²SCAN+rVV10, optB88-vdW and RPBE are single points on those structures. optB88-vdW is close kin to rev-vdW-DF2, so their agreement shows little, and RPBE has no dispersion, so it binds large fragments too weakly. A star marks what is adsorbed. Each fragment is alone in its cell on a clean face, where a film that grows is crowded and rough. Energies are electronic, with no zero-point energy unless they say so. The slab is Al66Zr18, with its lowest 48 atoms held, in a cell of 1.47 nm² by 27.5 Å, with a dipole correction. Its k-mesh is 2×2 shifted for structures and 3×3 shifted for energies, which are extrapolated from a Gaussian smearing of 0.2 eV. Each energy had a search for lower electronic states. rev-vdW-DF2's also tested for a magnet, and the other methods have spin only where it found one. Wavenumbers are with the slab held still, so by the reduced mass the stretch of a bond to one of its atoms is too low, by up to about half where that atom is much the lighter. Reactants and products are each at their lowest found, and apart, from runs that aren't among those timed here. Atoms count as bonded within 1.22 times the sum of their covalent radii plus 0.1 Å, and hollows of different stacking aren't told apart.", "search": "The learned potential PET-MAD began 18 scans and 40 guesses with the bonds half made, and refined the lowest, which it also tried at 24 other places. Another learned potential climbed from 32 copies of the lowest tops. DFT tried 3 of the lowest paths, and a lower one may exist. Moves between sites and conformers are taken to be faster than the step. One calculator jumped between all these structures, which is the likely cause of any warning on its trajectory's energy.", "known_errors": ["Against 15 barriers of small molecules on Ru, Rh, Ir and NiAl, derived from measurements (three are those of functionals that match molecular beams, one of them RPBE), the mean absolute error was 0.41 eV (46% of the mean size) in rev-vdW-DF2, 0.50 (55%) in r²SCAN+rVV10, 0.35 (39%) in optB88-vdW and 0.16 (18%) in RPBE. On average rev-vdW-DF2 put the 7 from the gas 0.56 eV (77%) too low, the 5 splittings on the surface 0.29 eV (31%) too low and the 3 recombinations 0.28 eV (22%) too high. In rev-vdW-DF2, 29 differences between them of over 0.2 eV (0.87 on average) were 58% off, and 86% had the right sign. So rev-vdW-DF2 missed our pass mark (0.2 eV and 25%, with differences under 50% off and 85% right in sign). RPBE met it. Trends between faces are barely tested. No measured case had a halogen, a precursor or a large ligand, or was on Mo or a silicide.", "In all 26 whole reactions that were checked against tabulated enthalpies (of metal halides, carbonyls and RuO₄), all four methods put the way from the gaseous precursor to the film too far uphill, by a mean 1.6 to 1.9 eV a molecule (47% to 57% of the mean size). Their spread doesn't show this error, and how it's shared among the steps is unknown.", "A random 162 steps were searched again on PET-MAD alone, about three times as hard and from another seed. In rev-vdW-DF2 its top was over 0.1 eV lower (about 14% of a typical barrier) in 24, and that much higher in 11. Only 10 of the lower ones were converged saddles that lead to the products, and those were at most 0.5 eV lower.", "As a test of the program alone, VASP made r²SCAN+rVV10 single points on the same structures for 1099 steps of smaller fragments without spin. Its barriers differed from our DFT code's by a mean 0.004 eV (0.6% of their mean size), and by at most 0.03."], "outcome": "The top is a saddle that was converged on DFT's forces, with a negative curvature along its mode. DFT relaxations from its two sides gave the structures before and after it. Those could stop at 0.05 eV/Å, so either may be a shelf and no true minimum.", "top_above_the_reactants_eV": {"rev-vdW-DF2": 0.77, "r²SCAN+rVV10": 0.89, "optB88-vdW": 0.73, "RPBE": 0.65, "range": "0.24 eV, 32% of their mean size (0.16 eV without RPBE)"}, "reaction_energy_eV": {"rev-vdW-DF2": 0.29, "r²SCAN+rVV10": 0.39, "optB88-vdW": 0.25, "RPBE": 0.06, "range": "0.33 eV, 133% of their mean size (0.14 eV without RPBE)", "signs": "agree"}, "rates": {"about": "By transition-state theory, at kT/h over the highest in free energy of the top and the two sides, with no tunnelling, diffusion or count of equivalent paths. Where two fragments meet, a constant is per site, and is to be multiplied by both coverages. The adsorbate's atoms vibrate harmonically on a rigid slab, with imaginary modes and those under 50 cm⁻¹ raised to that, which understates the entropy of what is loosely bound.", "°C": [200, 300, 400], "forward": {"rev-vdW-DF2_zero_point_change_to_the_top_eV": -0.01, "rev-vdW-DF2_prefactor_over_the_top_at_300_°C_per_s": "9.9e+12", "log10_rate_constant_per_s": {"rev-vdW-DF2": [4.9, 6.3, 7.3], "r²SCAN+rVV10": [3.5, 5.2, 6.4], "optB88-vdW": [5.3, 6.7, 7.6], "RPBE": [6.1, 7.3, 8.2], "range": [2.6, 2.1, 1.8], "range_without_RPBE": [1.8, 1.5, 1.2]}}, "backward": {"rev-vdW-DF2_zero_point_change_to_the_top_eV": -0.01, "rev-vdW-DF2_prefactor_over_the_top_at_300_°C_per_s": "9.0e+11", "log10_rate_constant_per_s": {"rev-vdW-DF2": [7.0, 7.9, 8.5], "r²SCAN+rVV10": [6.7, 7.6, 8.2], "optB88-vdW": [7.0, 7.9, 8.5], "RPBE": [5.8, 6.8, 7.6], "range": [1.2, 1.1, 0.9], "range_without_RPBE": [0.3, 0.3, 0.3]}}}, "in_rev-vdW-DF2": {"apart": {"Zr(CH3O)(CH3)*": "Zr to 5 Al; C to 1 Al", "Zr(CH3O)*": "Zr to 5 Al", "CH3*": "C to 1 Al"}, "along_the_path": {"before": {"eV_against_the_top_on_the_structures_mesh": -0.73, "parting_Zr1–C2_Å": 2.33, "bonded": "Zr to 5 Al; C to 1 Al"}, "top": {"eV_against_the_top_on_the_structures_mesh": 0.0, "parting_Zr1–C2_Å": 4.19, "bonded": "Zr to 5 Al; C to 1 Al"}, "after": {"eV_against_the_top_on_the_structures_mesh": -0.02, "parting_Zr1–C2_Å": 4.33, "bonded": "Zr to 5 Al; C to 1 Al"}}, "at_the_top": {"bonds_to_the_slab_Å": {"Zr1–Al(s)": [2.82, 2.88, 2.88, 2.91, 2.92], "C2–Al(s)": [2.04]}, "own_bonds_Å": {"Zr1–O10": 1.92, "C6–O10": 1.41}, "bader_charge_e": -0.03, "bader_charges_e": {"Zr1": 1.29, "C2": -0.69, "C6": 0.54, "O10": -1.18}, "work_function_eV": {"clean": 4.21, "with_it": 4.0}, "largest_move_of_a_slab_atom_Å": 0.42, "wavenumbers_cm-1": "6 23 44 48 102 112 130 137 166 203 214 418 485 568 615 1126 1134 1135 1135 1371 1380 1424 1439 1441 2885 2910 2950 2977 2979 2983", "structure_Å": "Zr1 0.00 0.00 1.29; C2 -4.01 1.13 1.75; H3 -3.69 2.12 2.13; H4 -5.08 1.20 1.49; H5 -3.93 0.39 2.57; C6 -0.03 -0.28 4.60; H7 -0.97 -0.75 4.93; H8 0.81 -0.91 4.93; H9 0.05 0.71 5.09; O10 -0.03 -0.13 3.21; Al(s) -0.07 0.03 -1.53; Al(s) -2.67 0.54 0.33; Al(s) -0.63 2.54 0.09; Al(s) 0.44 -2.48 -0.19; Al(s) 2.46 -0.46 -0.19"}}, "doubts": ["Some of these results are doubtful; see the notes after them."], "notes_on_the_results": {"doubts": ["On a rigid slab the saddle has no imaginary mode, so its lowest one is left out of the rates."]}, "run_times": ["a search for a fragment's poses with the learned potential PET-MAD (94 atoms): 552 s on 16 vCPUs (AMD EPYC).", "a search for a step's saddles with the learned potential PET-MAD (94 atoms): 1,522 s on 16 vCPUs (AMD EPYC).", "rev-vdW-DF2 search for a saddle and its ends in our DFT code, with the learned potential PET-MAD choosing the steps, 2 runs (94 atoms): 566 to 607 s each on 16 vCPUs (Intel Xeon).", "rev-vdW-DF2 relaxation of a slab in our DFT code (84 atoms): 34 s on 16 vCPUs (Intel Xeon).", "rev-vdW-DF2 single point on a slab in our DFT code, with a search for lower electronic states, 3 runs (84 to 94 atoms): 20 to 715 s each on 16 vCPUs (AMD EPYC, Intel Xeon).", "r²SCAN+rVV10 single point on a slab in our DFT code, with a search for lower electronic states, 2 runs (84 to 94 atoms): 112 to 209 s each on 16 vCPUs (AMD EPYC, Intel Xeon).", "optB88-vdW single point on a slab in our DFT code, with a search for lower electronic states, 2 runs (84 to 94 atoms): 57 to 71 s each on 16 vCPUs (AMD EPYC).", "RPBE single point on a slab in our DFT code, with a search for lower electronic states, 2 runs (84 to 94 atoms): 30 to 73 s each on 16 vCPUs (AMD EPYC, Intel Xeon).", "searches for saddles and their ends with a learned potential, and not DFT (94 atoms): 12 s on one shared H100.", "rev-vdW-DF2 force constants of an adsorbate by finite differences in our DFT code, 2 runs (94 atoms): 353 to 403 s each on 16 vCPUs (AMD EPYC)."]}